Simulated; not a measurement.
{"formula": "SiC", "space_group": "F-43m", "property": "the optical frequencies, with the atoms that move in each", "method": {"name": "lattice dynamics at Γ, starting from the crystal as relaxed in LDA", "program": "our DFT code", "run_in": "LDA", "as_run": ["Our DFT code calculated the vibrations at Γ by perturbation theory in LDA, for the relaxed crystal."], "in_general": "The harmonic frequencies at the zone centre of the primitive cell are calculated in the ground state's own method and magnetic order, for a metal or an insulator. They leave out the longitudinal shift, anharmonicity and the rest of the zone, so they can't show that a crystal is stable. Against 15 or more crystals' measurements, r²SCAN's and HSE06's highest frequency was typically 2 or 3% off, more if soft. Our DFT code gives the force constants, or VASP the forces on displaced atoms, from which our own scripts take them. The scripts impose the crystal's symmetry and the acoustic sum rule, and find the modes."}, "notes": ["Our DFT code calculated the vibrations at Γ by perturbation theory in LDA, for the relaxed crystal."], "values": {"lowest_optical_vibration_at_Γ_in_cm⁻¹": 798, "highest_vibration_at_Γ_without_the_longitudinal_shift_in_cm⁻¹": 798}, "structure": {"cell": {"a": 4.329}, "sites": [["Si", "4a", 0, 0, 0], ["C", "4c", 0.25, 0.25, 0.25]], "relaxed_in": "LDA", "starting_structure": "a measured one from the Crystallography Open Database"}, "notes_on_the_results": {"notes": ["Optical vibrations at Γ in cm⁻¹: 798 (×3). Its kinetic energy is 70% C and 30% Si. In a polar crystal these are the transverse frequencies.", "Each element's frequency in cm⁻¹, if one of its atoms moved in every primitive cell, all in step, with the other atoms held, as a root mean square over sites and directions: Si 437 and C 668. That leaves out the forces between an atom and its own copies, the nearest 3.1 Å away, so an atom that moved alone could be far faster. The root mean square of all the frequencies at Γ, with the three acoustic ones as zero, is 564 cm⁻¹."]}, "run_times": {"this_calculation": ["Our DFT code, LDA DFPT Γ-point phonons with their ground state (2 atoms, 432 k-points): 1 s on 4 vCPUs (Intel Xeon)."]}}